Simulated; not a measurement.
{"reaction": "Bi(SMe)3 → Bi(SMe)2 + SMe", "what": "Loss of SMe from tris(methanethiolato)bismuth as a radical, in the gas", "ligands": {"SMe": "methanethiolato"}, "about": "Each species is calculated as one uncharged molecule in vacuum, in its lowest form found, whatever its form in a real solid, liquid or vapour. Molecules are chosen to fill series, and some have never been made.", "series": ["Loss of SMe from M(SMe)3 as a radical, in the gas", "Loss of X from BiX3 as a radical, in the gas", "Loss of SMe from Bi(SMe)Z2 as a radical, in the gas"], "method": {"program": "The DFT code, in Gaussian basis sets, with all electrons and scalar relativity (X2C).", "structures": "Shapes, conformers and spins were searched with the learned potential OrbMol-v2. The lowest few of each spin were then relaxed in PBE0-D3(BJ), which also gave the harmonic vibrations. That used x2c-TZVPPall on C and H, and the energies' basis on other atoms.", "energies": "Single points on those structures, each with a search for lower electronic states, in x2c-TZVPPall (quadruple zeta from K on) with added diffuse functions, and with no counterpoise correction. Open shells are unrestricted, and so is a singlet where that lowers it. Each species has the spin that is lowest in ωB97M-V, which is the main method. ωB97M(2) is a double hybrid.", "CCSD(T)": "On restricted Hartree–Fock orbitals, in x2c-TZVPPall, plus MP2's change on going to x2c-QZVPPall with added diffuse functions. Hf to Hg instead have cc-pwCVTZ-PP and cc-pwCVQZ-PP, with core potentials. The valence is correlated, with any shells just under it, and the rest is frozen. It isn't extrapolated to a complete basis.", "thermal_terms": "An ideal gas at 1 bar, of rigid rotors with PBE0-D3(BJ)'s unscaled harmonic vibrations. The entropy of modes under about 100 cm⁻¹ is damped by Grimme's formula. Only one conformer counts, so entropies and free energies of floppy molecules are rough. All the methods share these terms, and the spin–orbit shift.", "charges_and_bond_orders": "Intrinsic charges and spin populations come from the DFT code's own form of intrinsic atomic orbitals, and bond orders are Wiberg–Mayer indices in similar orbitals.", "spin_orbit_coupling": "Its shift is that of self-consistent two-component PBE0, in a triple-zeta basis with spin–orbit core potentials on heavy atoms. A light degenerate radical has its first-order lowering instead, and a free F, Cl or Br atom has its hydride's shift plus that lowering (an atom's from the DFT code's built-in PBE atom)."}, "check_against_measurements": "This reaction counts as unchecked, as the check had too few cases like it. On 36 measured main-group bond enthalpies (nearly all to H, halogens or alkyls, and none of them to Ga or In), ωB97M-V is off by a mean of 10 kJ/mol (3.1%), and passes the marks that were set beforehand.", "check_of_the_search": "Of 139 random reactions that were searched again, with 2.5 times the effort and other random starts, 0 of 263 species and 2 of 32 saddles came out over 4 kJ/mol lower. The largest fall in a barrier was 41 kJ/mol (13%). The reaction enthalpies moved by a mean of 0.1 kJ/mol (0.04%). That leaves out 1 whose repeat hadn't ended.", "products_less_reactants": {"enthalpy_at_298_K_kJ_per_mol": {"ωB97M-V": 206.3, "PBE0-D3(BJ)": 210.7, "r²SCAN-D4": 204.2, "ωB97M(2)": 213.4, "CCSD(T)": 210.6}, "agreement": "The 5 values agree on its sign. They span 9 kJ/mol, or 4% of ωB97M-V's.", "its_parts_kJ_per_mol": {"ωB97M-V electronic energy": 229.1, "spin–orbit shift": -13.8, "PBE0-D3(BJ) zero-point energy": -9.1, "heating to 298 K": 0.1}, "PBE0-D3(BJ)_entropy_at_298_K_J_per_mol_K": 167, "ωB97M-V_Gibbs_energy_at_1_bar_kJ_per_mol": {"298 K": 156, "500 K": 120, "700 K": 84}, "D3(BJ)_dispersion's_part_of_PBE0's_value_kJ_per_mol": 16.0}, "the_broken_bond_in_PBE0-D3(BJ)": {"ligand": "SMe", "distances_Å": {"Bi–S": 2.52}, "bond_order": 0.91, "relaxed_force_constant_N_per_m": 152, "ligand's_intrinsic_charge_e": -0.25, "ligand's_Bader_charge_e": -0.37, "electronic_energy_to_part_the_unrelaxed_fragments_kJ_per_mol": 249, "their_relaxation_afterwards_kJ_per_mol": {"the rest": -15, "the ligand": -1}}, "ceilings_on_the_rate": {"method": "A rough ceiling, as no path was searched: the equilibrium constant, times the rate at which the two products would rejoin if every collision of hard spheres 5 Å across did so, and at most kT/h. A barrier to rejoining, a change of spin or the need to line up makes the real rate lower, perhaps by powers of ten. It's the forward rate alone, in the high-pressure limit, so a small molecule at a reactor's pressure can be far slower, and a surface far faster. The rates aren't checked against measurements, and an error of 10 kJ/mol changes one 8-fold at 300 °C. The methods share their entropies, whose error can be tenfold too, and isn't in the spread.", "200 °C": {"log10_of_the_rate_per_s": {"ωB97M-V": -4.0, "PBE0-D3(BJ)": -4.5, "r²SCAN-D4": -3.8, "ωB97M(2)": -4.8, "CCSD(T)": -4.5}, "spread_across_methods_in_powers_of_ten": 1.0, "in_ωB97M-V": {"set_by": "the products' parting", "ΔH_kJ_per_mol": 205, "log10_of_the_prefactor_of_exp(−ΔH/RT)_per_s": 18.6}}, "300 °C": {"log10_of_the_rate_per_s": {"ωB97M-V": 0.0, "PBE0-D3(BJ)": -0.4, "r²SCAN-D4": 0.2, "ωB97M(2)": -0.6, "CCSD(T)": -0.4}, "spread_across_methods_in_powers_of_ten": 0.8, "in_ωB97M-V": {"set_by": "the products' parting", "ΔH_kJ_per_mol": 204, "log10_of_the_prefactor_of_exp(−ΔH/RT)_per_s": 18.6}}, "400 °C": {"log10_of_the_rate_per_s": {"ωB97M-V": 2.8, "PBE0-D3(BJ)": 2.5, "r²SCAN-D4": 3.0, "ωB97M(2)": 2.3, "CCSD(T)": 2.5}, "spread_across_methods_in_powers_of_ten": 0.7, "in_ωB97M-V": {"set_by": "the products' parting", "ΔH_kJ_per_mol": 203, "log10_of_the_prefactor_of_exp(−ΔH/RT)_per_s": 18.5}}}, "species": [{"species": "Bi(SMe)3", "name": "tris(methanethiolato)bismuth", "formula": "C3H9BiS3", "spin": "singlet", "starts_relaxed": {"by the learned potential": 40, "by DFT, until clearly higher": 3}, "in_PBE0-D3(BJ)": {"bonds_to_the_centre": [{"ligand": "SMe", "count": 2, "distances_Å": {"Bi–S": 2.509}, "bond_order": 0.93, "relaxed_force_constant_N_per_m": 161, "ligand's_intrinsic_charge_e": -0.23}, {"ligand": "SMe", "count": 1, "distances_Å": {"Bi–S": 2.52}, "bond_order": 0.91, "relaxed_force_constant_N_per_m": 152, "ligand's_intrinsic_charge_e": -0.25}], "angles_degrees": {"S–Bi–S": [92, 98]}, "centre's_charge_e": {"intrinsic": 0.72, "Bader": 1.08}, "dipole_moment_D": 1.74, "highest_filled_level_eV": -6.61, "orbital_gap_eV": 5.16, "zero_point_energy_kJ_per_mol": 306.1, "entropy_at_298_K_J_per_mol_K": 488, "strongest_harmonic_infrared_bands_[cm⁻¹,km/mol]": [[304, 36], [316, 36], [965, 36], [1468, 23], [3054, 68]], "atoms_Å": "Bi 0.000 0.000 0.000; C -0.020 3.281 -0.228; S -0.535 2.004 -1.412; H -0.668 3.309 0.648; H 1.015 3.131 0.080; H -0.100 4.235 -0.749; C 0.936 -2.886 -1.265; S 0.046 -1.492 -2.016; H 1.898 -2.562 -0.867; H 0.352 -3.367 -0.482; H 1.109 -3.608 -2.062; C 2.917 0.766 -1.527; S 2.484 0.381 0.189; H 3.997 0.908 -1.555; H 2.418 1.676 -1.855; H 2.636 -0.054 -2.187"}}, {"species": "Bi(SMe)2", "name": "bis(methanethiolato)bismuth", "formula": "C2H6BiS2", "spin": "doublet", "⟨S²⟩_in_ωB97M-V": 0.754, "starts_relaxed": {"by the learned potential": 32, "by DFT, until clearly higher": 2}, "in_PBE0-D3(BJ)": {"bonds_to_the_centre": [{"ligand": "SMe", "count": 2, "distances_Å": {"Bi–S": 2.502}, "bond_order": 1.0, "relaxed_force_constant_N_per_m": 160, "ligand's_intrinsic_charge_e": -0.22}], "angles_degrees": {"S–Bi–S": [97]}, "centre's_charge_e": {"intrinsic": 0.45, "Bader": 0.73}, "centre's_intrinsic_spin_population": 0.92, "dipole_moment_D": 0.23, "highest_filled_level_eV": -5.62, "orbital_gap_eV": 2.63, "zero_point_energy_kJ_per_mol": 203.7, "entropy_at_298_K_J_per_mol_K": 411, "strongest_harmonic_infrared_bands_[cm⁻¹,km/mol]": [[306, 39], [327, 13], [965, 28], [1339, 10], [3055, 47]], "atoms_Å": "Bi 0.000 0.000 0.000; C 3.017 -1.251 0.901; S 2.428 -0.297 -0.527; H 3.123 -0.613 1.776; H 2.336 -2.072 1.125; H 3.992 -1.656 0.630; C 0.249 -3.266 -0.877; S -0.484 -2.396 0.536; H 1.244 -2.879 -1.096; H -0.383 -3.173 -1.759; H 0.325 -4.316 -0.598"}}, {"species": "SMe", "name": "methanethiyl radical", "formula": "CH3S", "smiles": "C[S]", "spin": "doublet", "⟨S²⟩_in_ωB97M-V": 0.753}], "run_times": ["search over shapes, conformers and spins, with the learned potential OrbMol-v2, 3 runs (5 to 16 atoms): 11 to 67 s each on 4 vCPUs (Intel Xeon).", "PBE0-D3(BJ) relaxations and vibrations, in the DFT code, 2 runs (11 to 16 atoms): 276 to 456 s each on 8 vCPUs (AMD EPYC).", "single points in four functionals, with PBE0's charges and bond orders, in the DFT code, 2 runs (11 to 16 atoms): 94 to 163 s each on 8 vCPUs (AMD EPYC).", "PBE0-D3(BJ) relaxations and vibrations, in the DFT code (5 atoms): 32 s on 4 vCPUs (AMD EPYC).", "single points in four functionals, with PBE0's charges and bond orders, in the DFT code (5 atoms): 24 s on 4 vCPUs (AMD EPYC).", "PBE0 single points without and with spin–orbit coupling, in the DFT code (16 atoms): 20 s on 8 vCPUs (AMD EPYC).", "CCSD(T) in a triple-zeta basis, and MP2 in a quadruple-zeta one, in the DFT code (16 atoms): 134 s on 32 vCPUs (AMD EPYC).", "PBE0 single points without and with spin–orbit coupling, in the DFT code, 2 runs (5 to 11 atoms): 11 to 42 s each on 4 vCPUs (AMD EPYC).", "CCSD(T) in a triple-zeta basis, and MP2 in a quadruple-zeta one, in the DFT code (11 atoms): 321 s on 16 vCPUs (AMD EPYC).", "CCSD(T) in a triple-zeta basis, and MP2 in a quadruple-zeta one, in the DFT code (5 atoms): 15 s on 4 vCPUs (AMD EPYC).", "PBE0-D3(BJ) single points of the two unrelaxed fragments, in the DFT code (11 atoms): 13 s on 4 vCPUs (AMD EPYC)."]}